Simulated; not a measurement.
{"formula": "La6YAl2", "space_group": "C2/m", "property": "electric field gradients and quadrupole couplings", "method": {"name": "r²SCAN", "program": "dft", "known_error": "These runs use the DFT code's usual PAW data, as the ground state did."}, "notes": ["The gradients are for atoms at rest. Vzz is the tensor's principal value of largest size. A coupling is the size of eQVzz/h, for the isotope's tabulated quadrupole moment Q (Stone, IAEA, INDC(NDS)-0833, 2021). A site's number counts its element's sites in the structure's order.", "At La1, La2, La3 and Y, a coarser mesh of k-points may change the gradient by up to a quarter, or by 0.04 × 10²¹ V/m² where it is small.", "The gradients are those of the magnetic state, whose order, uneven filling of the orbitals or slight distortion can give a site a gradient or an asymmetry that the structure's symmetry forbids. Where it makes a site's atoms differ, the largest is given. An NQR line leaves out the hyperfine field of that order, which would split it."], "caution": "The crystal's structure or ground state is in some doubt; see the notes after the results.", "values": {"sites": {"La1": {"Vzz_1e21_V_per_m2": 12.1, "asymmetry": 0.53, "isotope": "139La", "quadrupole_coupling_size_MHz": 60.1, "highest_NQR_line_MHz": 12.5}, "La2": {"Vzz_1e21_V_per_m2": 8.62, "asymmetry": 0.74, "isotope": "139La", "quadrupole_coupling_size_MHz": 42.9, "highest_NQR_line_MHz": 8.66}, "La3": {"Vzz_1e21_V_per_m2": 13.5, "asymmetry": 0.38, "isotope": "139La", "quadrupole_coupling_size_MHz": 67.0, "highest_NQR_line_MHz": 14.2}, "Y": {"Vzz_1e21_V_per_m2": 4.21, "asymmetry": 0.15}, "Al": {"Vzz_1e21_V_per_m2": 1.13, "asymmetry": 0.26, "Vzz_axis": "along b", "isotope": "27Al", "quadrupole_coupling_size_MHz": 4.0, "highest_NQR_line_MHz": 1.18}}}, "structure": {"cell": {"a": 13.381, "b": 3.853, "c": 12.123, "beta": 108.16}, "sites": [["La", "4i", 0.0338, 0, 0.3287], ["La", "4i", 0.3049, 0, 0.3957], ["La", "4i", 0.3199, 0, 0.1243], ["Y", "2a", 0, 0, 0], ["Al", "4i", 0.3548, 0, 0.8182]], "relaxed_in": "r²SCAN", "starting_structure": "a calculated one from the Alexandria database"}, "ground_state": {"method": "r²SCAN", "program": "dft", "energy_above_hull_meV_per_atom": null, "magnetic_order": "antiferromagnetic", "kind_of_order_is_decided_in_this_method": false}, "notes_on_the_results": {"notes": ["The remaining notes are on the crystal's structure and ground state.", "The magnetic order is undecided, since the lowest states are too close to rank with confidence. DFT often gives a metal weak moments that the real one lacks, so this one's may not be real.", "We don't give the energy above the hull, which is in doubt."]}, "run_times": {"this_property": ["r²SCAN single point with electric field gradients (18 atoms, 375 k-points, spin-polarised): 8.8 min on 16 vCPUs (Intel Xeon).", "r²SCAN single point with electric field gradients on a coarser k-mesh as a check (18 atoms, 216 k-points, spin-polarised): 6.0 min on 16 vCPUs (Intel Xeon).", "Together these used 4.0 vCPU-hours."]}}